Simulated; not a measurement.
{"formula": "Zr4Ni2N", "space_group": "Fd-3m", "property": "Raman spectrum", "method": {"name": "harmonic modes at Γ, from force constants by perturbation theory in r²SCAN", "program": "The DFT code, with our own scripts for the modes and their symmetries", "known_error": "In our tests on 8 metals, half of 23 measured Raman lines were met within 2.1%, but three were 13 to 15% off."}, "notes": ["The lines' areas aren't calculated.", "The k-points can move a metal's low modes far: in our tests a denser mesh raised one by half in one metal, and made a large imaginary one real in another."], "caution": "Some of these results are doubtful; see the notes after them.", "values": {"lines_allowed_by_symmetry": 9, "strongest_line_cm-1": null, "strongest_line_percent_of_area": null, "strongest_line_efficiency_1e-9_per_cm_per_sr": null, "total_efficiency_1e-9_per_cm_per_sr": null, "lines": [{"frequency_cm-1": 116, "symmetry": "T2g", "kinetic_energy_and_motion": "Ni 89%"}, {"frequency_cm-1": 131, "symmetry": "A1g", "kinetic_energy_and_motion": "Ni 100%"}, {"frequency_cm-1": 145, "symmetry": "Eg", "kinetic_energy_and_motion": "Ni 86%"}, {"frequency_cm-1": 147, "symmetry": "T2g", "kinetic_energy_and_motion": "Zr 67%, Ni 33%"}, {"frequency_cm-1": 159, "symmetry": "Eg", "kinetic_energy_and_motion": "Zr 86%"}, {"frequency_cm-1": 168, "symmetry": "T2g", "kinetic_energy_and_motion": "Ni 76%, Zr 24%"}, {"frequency_cm-1": 224, "symmetry": "T2g", "kinetic_energy_and_motion": "Zr 100%"}, {"frequency_cm-1": 234, "symmetry": "A1g", "kinetic_energy_and_motion": "Zr 100%"}, {"frequency_cm-1": 265, "symmetry": "T2g", "kinetic_energy_and_motion": "Zr 99%"}], "optical_modes_by_where_symmetry_allows_them": {"Raman": "2A1g + 2Eg + 5T2g", "infrared": "8T1u", "neither Raman nor infrared": "4A2u + 4Eu + 3T1g + 5T2u"}}, "structure": {"origin_choice": 2, "cell": {"a": 12.185}, "sites": [["Zr", "16c", 0, 0, 0], ["Zr", "48f", 0.4415, 0.125, 0.125], ["Ni", "32e", 0.2163, 0.2163, 0.2163], ["N", "16d", 0.5, 0.5, 0.5]], "relaxed_in": "r²SCAN", "starting_structure": "a calculated one from the Materials Project"}, "ground_state": {"method": "r²SCAN", "program": "dft", "energy_above_hull_meV_per_atom": 37, "magnetic_order": "none"}, "notes_on_the_results": {"notes": ["In r²SCAN the crystal has no gap, so any laser would be in resonance.", "A separate calculation of its harmonic spectrum, by frozen waves, found no imaginary mode at its own wavevectors."]}, "run_times": {"this_property": ["r²SCAN DFPT Γ-point phonons with their ground state (28 atoms, 6×6×6 k-mesh): 95 min on 16 vCPUs (AMD EPYC)."]}}